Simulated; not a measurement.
{"formula": "LaMg11Pt", "space_group": "C2/m", "property": "electric field gradients and quadrupole couplings", "method": {"name": "r²SCAN", "program": "dft", "known_error": "These runs use's own PAW data, which differ from the ground state's."}, "notes": ["The gradients are for atoms at rest. Vzz is the tensor's principal value of largest size. A coupling is the size of eQVzz/h, for the isotope's tabulated quadrupole moment Q (Stone, IAEA, INDC(NDS)-0833, 2021). A site's number counts its element's sites in the structure's order.", "Spin–orbit coupling is left out, which can move the gradients at and beside Pt. In our tests it moved some heavy elements' by next to nothing, and Bi's in Bi₂Se₃ by over half.", "We haven't compared a gradient at Pt with measurement, so the known error doesn't cover it."], "caution": "Some of these results are doubtful; see the notes after them.", "values": {"sites": {"La": {"Vzz_1e21_V_per_m2": 4.02, "asymmetry": 0.59, "isotope": "139La", "quadrupole_coupling_size_MHz": 20.0, "highest_NQR_line_MHz": 4.13}, "Mg1": {"Vzz_1e21_V_per_m2": -1.6, "asymmetry": 0.48, "isotope": "25Mg", "quadrupole_coupling_size_MHz": 7.69, "highest_NQR_line_MHz": 2.21}, "Mg2": {"Vzz_1e21_V_per_m2": 0.78, "asymmetry": 0.47, "isotope": "25Mg", "quadrupole_coupling_size_MHz": 3.76, "highest_NQR_line_MHz": 1.08}, "Mg3": {"Vzz_1e21_V_per_m2": -1.1, "asymmetry": 0.76, "isotope": "25Mg", "quadrupole_coupling_size_MHz": 5.3, "highest_NQR_line_MHz": 1.46}, "Mg4": {"Vzz_1e21_V_per_m2": -0.64, "asymmetry": 0.87, "isotope": "25Mg", "quadrupole_coupling_size_MHz": 3.09, "highest_NQR_line_MHz": 0.835}, "Pt": {"Vzz_1e21_V_per_m2": -5.61, "asymmetry": 0.55, "Vzz_axis": "at 60° to its shortest bond (to Mg)"}}}, "structure": {"cell": {"a": 5.681, "b": 14.369, "c": 7.659, "beta": 110.41}, "sites": [["La", "2a", 0, 0, 0], ["Mg", "2c", 0, 0, 0.5], ["Mg", "4e", 0.25, 0.25, 0], ["Mg", "8j", 0.0972, 0.397, 0.224], ["Mg", "8j", 0.1935, 0.1681, 0.3626], ["Pt", "2d", 0, 0.5, 0.5]], "relaxed_in": "r²SCAN", "starting_structure": "a calculated one from the Alexandria database"}, "ground_state": {"method": "r²SCAN", "program": "dft", "energy_above_hull_meV_per_atom": 25, "magnetic_order": "none"}, "notes_on_the_results": {"notes": ["By Löwdin's projections in the DFT code, Pt's d orbitals hold 9.46 electrons, and dxy + dx²−y² − (dxz + dyz)/2 − dz² is +0.01, with z along the axis of Vzz. These counts move charge from anions to cations, so they compare only between sites with like neighbours, and to about 0.03 electron. A positive imbalance makes Vzz more positive, but uneven p orbitals, which aren't counted, often outweigh it.", "The gradient at Pt is what is left of large parts that cancel.", "At La, Mg1, Mg2, Mg3 and Mg4, a coarser mesh of k-points may change the gradient by up to a quarter, or by 0.04 × 10²¹ V/m² where it is small.", "Where the asymmetry is near 1, Vzz's sign and axis say little."]}, "run_times": {"this_property": ["r²SCAN single point with electric field gradients (13 atoms, 768 k-points): 2.6 min on 4 vCPUs (Intel Xeon).", "r²SCAN single point with electric field gradients on a coarser k-mesh as a check (13 atoms, 375 k-points): 2.4 min on 4 vCPUs (Intel Xeon).", "r²SCAN single point (13 atoms, 375 k-points): 19 s on 16 vCPUs (AMD EPYC).", "Together these used 25 vCPU-minutes."]}}